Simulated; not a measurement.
{"formula": "C36H24Cl4N2O8", "space_group": "P-1", "property": "Bader charges", "method": {"name": "r²SCAN+rVV10, with Bader's analysis of the density", "program": "our DFT code", "known_error": "In our tests on over 100 crystals, our DFT code's and VASP's mean charges of an element differed by 0.01 e in the median, and by about 0.3 e at most, in perchlorates, where our DFT code's match a calculation with all the electrons."}, "notes": ["Sites are numbered by element in the order of the structure's list, and are given only where an element's atoms differ by 0.05 e or more.", "A Bader charge is not an oxidation state: in a salt it's usually smaller, and in an alloy it also counts how the atoms share the space.", "Our own script averages the atoms' charges, and gives any maximum of the density on a bond between two like atoms of a non-metal or metalloid to those atoms.", "The remaining notes are on the crystal's structure and ground state.", "In a crystal of molecules, the gap in r²SCAN+rVV10 was typically 35 to 45% narrower than by G₀W₀ in our tests."], "structure": {"cell": {"a": 7.208, "b": 9.359, "c": 12.421, "alpha": 69.21, "beta": 80.43, "gamma": 80.61}, "sites": [["C", "2i", -0.0004, 0.4397, 0.2761], ["C", "2i", 0.027, 0.5506, 0.1653], ["C", "2i", 0.0823, 0.9652, 0.8992], ["C", "2i", 0.089, 0.9365, 0.1034], ["C", "2i", 0.0976, 0.2924, 0.2902], ["C", "2i", 0.1136, 0.5245, 0.6271], ["C", "2i", 0.142, 0.5185, 0.0741], ["C", "2i", 0.1656, 0.9062, 0.002], ["C", "2i", 0.1881, 0.9123, 0.8017], ["C", "2i", 0.2028, 0.8537, 0.2048], ["C", "2i", 0.2093, 0.2552, 0.1996], ["C", "2i", 0.2298, 0.3693, 0.0918], ["C", "2i", 0.2391, 0.3985, 0.6339], ["C", "2i", 0.3353, 0.4657, 0.4194], ["C", "2i", 0.3475, 0.3665, 0.5342], ["C", "2i", 0.4287, 0.8045, 0.5423], ["C", "2i", 0.4381, 0.4249, 0.3293], ["C", "2i", 0.4738, 0.2311, 0.5514], ["H", "2i", 0.0155, 0.0997, 0.6897], ["H", "2i", 0.0415, 0.3335, 0.8487], ["H", "2i", 0.0944, 0.6096, 0.5423], ["H", "2i", 0.166, 0.607, -0.0097], ["H", "2i", 0.2672, 0.3137, 0.7175], ["H", "2i", 0.2482, 0.5754, 0.3988], ["H", "2i", 0.2969, 0.8314, 0.0036], ["H", "2i", 0.2831, 0.1408, 0.2136], ["H", "2i", 0.3329, 0.9082, 0.5359], ["H", "2i", 0.3784, 0.7417, 0.7229], ["H", "2i", 0.4335, 0.4972, 0.2395], ["H", "2i", 0.4935, 0.1543, 0.6384], ["O", "2i", 0.1205, 0.8371, 0.3103], ["O", "2i", 0.178, 0.9981, 0.6973], ["O", "2i", 0.2866, 0.7843, 0.8307], ["O", "2i", 0.3663, 0.7985, 0.1884], ["N", "2i", 0.4504, 0.7093, 0.6506], ["Cl", "2i", 0.0885, 0.1515, 0.4254], ["Cl", "2i", 0.3674, 0.3229, 0.9787]], "relaxed_in": "r²SCAN+rVV10", "starting_structure": "a measured one from the Crystallography Open Database"}, "values": {"mean_charges_e": {"C": 0.25, "H": 0.19, "O": -1.25, "N": -1.39, "Cl": -0.21}, "charges_of_unlike_sites_e": {"C1": 0.03, "C2": -0.02, "C3": -0.04, "C4": -0.05, "C5": 0.05, "C6": -0.04, "C7": 0.01, "C8": -0.01, "C9": 1.74, "C10": 1.7, "C11": 0.05, "C12": 0.05, "C13": -0.01, "C14": 0.01, "C15": 0.01, "C16": 0.48, "C17": 0.49, "C18": 0.03, "H1": 0.66, "H2": 0.07, "H3": 0.08, "H4": 0.14, "H5": 0.07, "H6": 0.12, "H7": 0.13, "H8": 0.09, "H9": 0.14, "H10": 0.57, "H11": 0.13, "H12": 0.11}, "mean_basin_volumes_Å3": {"C": 9.7, "H": 5.1, "O": 17.4, "N": 13.5, "Cl": 28.6}}, "ground_state": {"method": "r²SCAN+rVV10", "program": "our DFT code", "energy_above_hull_meV_per_atom": 258, "magnetic_order": "none"}, "notes_on_the_results": {"notes": ["The basins leave out 2% of the cell, where the density is under 0.001 electrons per bohr³.", "The remaining notes are on the crystal's structure and ground state.", "Its volume ends 6% smaller than in the measured structure from which it began. The calculation leaves out thermal and zero-point expansion."]}, "run_times": {"this_property": ["Our DFT code, r²SCAN+rVV10 single point with Bader charges (74 atoms, 60 k-points): 73 s on 16 vCPUs (Intel Xeon)."]}}